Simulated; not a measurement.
{"formula": "PtS2", "space_group": "P-3m1", "property": "vacancy", "of": {"defect": "Pt vacancy", "charge": 0}, "method": {"name": "r²SCAN+rVV10 supercell, relaxed in a fixed cell", "program": "dft", "known_error": "In 25 pure metals the vacancy's energy was 0.3 eV from the measured one on average and up to 1.1 eV off, and five vacancies other than O's in compounds with a gap were 0.2 to 1.1 eV too low; no alloy or metallic compound was checked, and of magnetic compounds only two oxides, whose O vacancies were 0.3 and 0.9 eV too high."}, "notes": ["It is in a supercell of 72 atoms that repeats every 10.3 Å.", "In the compound the chemical potential of Pt is at most its element's, and wherever it is lower, the vacancy costs less by as much.", "Only the neutral defect was calculated, though in a crystal with a gap a charged one may cost less.", "The values leave out spin–orbit coupling."], "caution": "Some of these results are doubtful; see the notes after them.", "values": {"formation_energy_with_its_atom_put_in_its_element_eV": 4.44, "element_as": "fcc Pt (space group Fm-3m)", "change_of_net_moment_muB": 0.0}, "structure": {"cell": {"a": 3.552, "c": 5.127}, "sites": [["Pt", "1a", 0, 0, 0], ["S", "2d", "1/3", "2/3", 0.2391]], "relaxed_in": "r²SCAN+rVV10", "starting_structure": "a measured one from the Crystallography Open Database"}, "ground_state": {"method": "r²SCAN+rVV10", "program": "dft", "energy_above_hull_meV_per_atom": 0, "magnetic_order": "none"}, "notes_on_the_results": {"notes": ["With no atom moved, it would take 5.34 eV in a run without spin, and perhaps far less with spin.", "Relaxing moves the nearest atoms: 6 S by between 0.46 Å inwards and 0.30 Å outwards. The distances that shorten by 0.4 Å or more, to under 3.6 Å, are 2 S–S from 3.20 to 2.16 Å.", "The crystal's gap in r²SCAN+rVV10 is 0.78 eV, and the vacancy leaves no level deep in it, and no free electrons or holes. Its filled levels lie up to about 0.2 eV above the valence band.", "A learned potential (PET-OMat) gave DFT its first guess. It also pushed the atoms around this vacancy to look for other minima, and the lowest that it reached in that way led DFT to a higher form. Four further starting structures for DFT had a new bond or two between the vacancy's anions. One of those gave the lowest form. Also relaxed: the same site from a pushed guess, 0.13 eV higher (its largest move is S's 0.57 Å and its shortest new contact is S–S at 2.14 Å); the same site from its first guess, 0.47 eV higher (its largest move is S's 0.06 Å).", "The remaining notes are on the crystal's structure and ground state.", "At its size, the gap in r²SCAN+rVV10 is typically 20 to 40% too narrow, by our tests, and can be under half the real one."]}, "run_times": {"this_property": ["The learned potential PET-OMat, relaxations of a supercell with a vacancy (71 atoms, 1 defect position): 29 s on 16 vCPUs (Intel Xeon).", "r²SCAN+rVV10 relaxation in a fixed cell, 11 runs (12 k-points): from 30 s (71 atoms, 6 steps) to 2.4 min (71 atoms, spin-polarised, 6 steps) on 16 vCPUs (AMD EPYC), summing to 13 min.", "r²SCAN+rVV10 single point, 23 runs (71 atoms): from 14 s (12 k-points) to 3.0 min (12 k-points, spin-polarised) on 16 vCPUs (AMD EPYC), summing to 34 min.", "r²SCAN+rVV10 single point, 3 runs: from 3 s (3 atoms, 288 k-points) to 3.3 min (71 atoms, 12 k-points, spin-polarised) on 4 vCPUs, summing to 3.4 min.", "Together these used 13 vCPU-hours.", "Its runs, timed or not, include those on the perfect crystal, but not any shared ones behind its element's energy."]}}